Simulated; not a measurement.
{"formula": "Ba2MgBiSb", "space_group": "Cmc2_1", "property": "band gap under pressure", "method": {"name": "r²SCAN+rVV10, from cells of slightly less and more volume with the shape and atoms relaxed, at 0 K", "program": "dft", "known_error": "In our tests of r²SCAN on nine mostly stiff crystals without moments, the gap's dE/d ln V was on average 1.0 eV from the measured one and its dE/dP 7 meV per GPa, though a soft crystal's error per GPa can be many times that."}, "notes": ["The remaining notes are on the crystal's structure and ground state.", "The ground state's two gaps alone don't show whether spin–orbit coupling has inverted the bands.", "Without spin–orbit coupling, the gap in r²SCAN+rVV10 of a compound of Pb, Bi or Po can be far wider than the real one, as it is in PbTe and Bi₂Te₃.", "With spin–orbit coupling a gap in r²SCAN+rVV10 is usually too narrow, unless the bands are inverted, so it needn't be nearer the real one than the gap without."], "caution": "Some of these results are doubtful; see the notes after them.", "values": {"gap_slope_with_pressure_meV_per_GPa": -45.6, "gap_slope_with_log_volume_eV": 1.37, "least_direct_gap_slope_with_log_volume_eV": -1.69, "hydrostatic_bulk_modulus_GPa": 30.0}, "structure": {"cell": {"a": 4.957, "b": 18.597, "c": 8.423}, "sites": [["Ba", "4a", 0, 0.033, 0], ["Ba", "4a", 0, 0.2022, 0.3171], ["Mg", "4a", 0, 0.4085, 0.145], ["Bi", "4a", 0, 0.1693, 0.7258], ["Sb", "4a", 0, 0.44, 0.7946]], "relaxed_in": "r²SCAN+rVV10", "starting_structure": "a calculated one from the Open Quantum Materials Database"}, "ground_state": {"method": "r²SCAN+rVV10", "program": "dft", "energy_above_hull_meV_per_atom": 5, "band_gap_eV": 0.99, "band_gap_with_spin_orbit_eV": 0.69, "magnetic_order": "none"}, "notes_on_the_results": {"notes": ["With 2% less and more volume (steps of 0.02 in ln V), and the shape and atoms relaxed, the pressure changes by +0.62 and −0.58 GPa, which is a bulk modulus of 30.0 GPa. Each 1% of volume changes a by 0.18%, b by 0.28% and c by 0.54%.", "The r²SCAN+rVV10 gap changes by −29 meV when squeezed and by +25 meV when stretched, so dE/d ln V is 1.37 eV and dE/dP is −45.6 meV per GPa.", "The least direct gap changes by +30 meV when squeezed and by −38 meV when stretched, so its dE/d ln V is −1.69 eV and its dE/dP is 56.5 meV per GPa.", "Spin–orbit coupling may invert the bands, and these values, which leave it out, could then be far off."]}, "run_times": {"this_property": ["r²SCAN+rVV10 relaxation in a fixed cell, 8 runs (10 atoms, 144 k-points): from 18 s (1 step) to 34 s (4 steps) on 16 vCPUs (AMD EPYC), summing to 3.6 min.", "r²SCAN+rVV10 single point with band energies, 3 runs (10 atoms, bands at 17 k-points): from 22 s (24 k-points) to 37 s (60 k-points) on 4 vCPUs (AMD EPYC), summing to 95 s.", "Together these used 64 vCPU-minutes."]}}